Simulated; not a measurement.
{"formula": "BaLa2VO5", "space_group": "Immm", "property": "altermagnetism and spin splitting", "method": {"name": "r²SCAN+U (U = 1 eV on V)", "program": "dft", "known_error": "Its classing of a given order agreed with a second analysis for all 137 antiferromagnets in our tests, so it is as sure as the calculated order and structure."}, "notes": ["The remaining notes are on the crystal's structure and ground state.", "In our tests on oxides, the gap in r²SCAN with a U missed measured ones by 0.5 eV on average, and was about as often too wide as too narrow.", "r²SCAN+U can choose the wrong magnetic order, or give one to a crystal that really has none."], "caution": "The crystal's structure or ground state is in some doubt; see the notes after the results.", "values": {"is_altermagnet": false, "largest_spin_moment_within_a_sphere_μB": 1.94}, "structure": {"cell": {"a": 3.982, "b": 6.013, "c": 11.776}, "sites": [["Ba", "2a", 0, 0, 0], ["La", "4j", 0.5, 0, 0.2957], ["V", "2c", 0.5, 0.5, 0], ["O", "2d", 0.5, 0, 0.5], ["O", "8l", 0, 0.2391, 0.3593]], "relaxed_in": "r²SCAN+U (U = 1 eV on V)", "starting_structure": "a calculated one from the Open Quantum Materials Database"}, "ground_state": {"method": "r²SCAN+U", "program": "dft", "energy_above_hull_meV_per_atom": 24, "magnetic_order": "antiferromagnetic"}, "notes_on_the_results": {"notes": ["In the calculated order, spins are opposed in all of the V–V pairs at 3.98 Å. The real crystal's pattern can be another.", "It isn't an altermagnet, since a translation takes one spin's atoms to the other's, which makes the two spins' bands the same at every k-point. None of the orders that were searched is one.", "The remaining notes are on the crystal's structure and ground state.", "The lowest calculated mixture of competing phases rests on the fitted energy of V, with which that metal's compounds are usually off by 0.1 eV for each of its atoms, and seldom by over 0.3. Alloys and other metal-rich compounds of V are left out in r²SCAN+U, and one of them might lower the mixture."]}}